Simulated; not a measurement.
{"formula": "TaC", "space_group": "Fm-3m", "property": "dilute substitutional solute", "of": {"solute": "Sn"}, "method": {"name": "r²SCAN supercell, relaxed in a fixed cell and corrected for its strain", "program": "dft", "known_error": "In pure non-magnetic metals, plain r²SCAN missed 22 measured heats of solution by 0.13 eV on average and up to 0.5, 32 changes of volume by 0.6 Å³ and up to 3.8, with transition metals' the worst, and 18 bindings with a vacancy by 0.07 eV and up to 0.2, and all three heats at saturation were 0.3 to 0.7 eV too high; no compound was checked."}, "notes": ["One atom of Sn took the place of one of Ta or C in a supercell of 54 atoms that repeats every 9.5 Å, and the atoms were relaxed in the fixed cell. Each of two unlike sites was calculated.", "No site between the atoms was calculated. Each relaxation kept its starting symmetry, so a lower form with less would have been missed. Zero-point motion and the entropy of vibrations are left out.", "The values leave out spin–orbit coupling."], "values": {"replaces": "Ta", "heat_of_solution_from_its_element_eV": 3.99, "chemical_potential_of_the_replaced_atom_for_that_heat_from_its_element_eV": -1.38, "heat_of_solution_at_saturation_eV": 3.99, "change_of_volume_Å3_per_solute_atom": 4.0, "strongest_binding_with_a_neighbouring_vacancy_that_is_not_rare_at_that_chemical_potential_eV": 0.4, "that_vacancy_is_of": "C"}, "structure": {"cell": {"a": 4.462}, "sites": [["Ta", "4a", 0, 0, 0], ["C", "4b", 0.5, 0.5, 0.5]], "relaxed_in": "r²SCAN", "starting_structure": "a measured one from the Crystallography Open Database"}, "ground_state": {"method": "r²SCAN", "program": "dft", "energy_above_hull_meV_per_atom": 0, "magnetic_order": "none"}, "notes_on_the_results": {"notes": ["Its heat of solution on Ta is 3.99 eV, counted from grey Sn (space group Fd-3m). That is for the growth of the host that favours the solute most, with a chemical potential, counted from the element at 0 K, of −1.38 eV for Ta, in equilibrium with elemental C. It would be 8.38 eV on C, in the growth that favours each. So those differences aren't site preferences. In a growth in which the host is poorest in Ta, the Sn prefers the site of Ta to that of C by 4.75 eV. In a growth in which the host is poorest in C, the Sn prefers the site of Ta to that of C by 4.03 eV. None of the compounds of Sn that were calculated would form first in that growth, so the heat at saturation is the same. The higher that is, the less dissolves. r²SCAN puts grey tin about 0.1 eV too low beside the metal, which raises a heat that is counted from it.", "Relaxing moves the nearest atoms: 6 C by 0.02 Å outwards on average. By the cell's stress and the host's bulk modulus, each atom of Sn would swell the crystal by 4.0 Å³, or 36% of a mean atom's volume. For the fixed cell's strain, 0.02 eV has been taken off its energy there. No moment was put on the solute.", "Its binding energy with a vacancy of C at 2.23 Å is 0.40 eV, so they attract. There the Sn, which is on Ta, moves 0.32 Å towards the empty site. With other neighbours it is −0.30 eV for Ta at 3.16 Å. Each is counted from the solute and the vacancy in cells of their own, with every cell corrected for its strain. A lone vacancy takes 0.65 eV on C and 1.86 eV on Ta, in the growth for which the heat of solution is given. A kind that takes over 0.3 eV more than the cheapest is rare, and its binding doesn't count."]}, "run_times": {"this_property": ["Choice of a supercell: 5 s on 16 vCPUs (Intel Xeon).", "r²SCAN single point, 3 runs (2 atoms, 18×18×18 k-mesh): 5 to 10 s each on 4 vCPUs (Intel Xeon), summing to 22 s.", "r²SCAN single point, 16 runs: from 11 s (54 atoms, 3×3×3 k-mesh, spin-polarised) to 73 s (54 atoms, 6×6×6 k-mesh) on 16 vCPUs, summing to 8.4 min.", "r²SCAN relaxation in a fixed cell, 12 runs (3×3×3 k-mesh): from 7 s to 37 s (both of those: 54 atoms, 5 steps) on 16 vCPUs, summing to 3.7 min.", "Together these used 3.3 vCPU-hours.", "Its runs, timed or not, include those on the perfect crystal, but not any shared ones behind its elements' energies and its competing phases."]}}